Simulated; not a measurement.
{"formula": "NbCo6Ga5", "space_group": "Cmmm", "property": "electric field gradients and quadrupole couplings", "method": {"name": "r²SCAN", "program": "dft", "known_error": "In our tests on 74 crystals, none a known magnet or with a U, 83 quadrupole couplings lay typically 10% from the measured ones, but small ones can be far off, and in four salts with nearly degenerate d orbitals Fe's Mössbauer splittings were mostly 1.6 to 3 times too large."}, "notes": ["The gradients are for atoms at rest. Vzz is the tensor's principal value of largest size. A coupling is the size of eQVzz/h, for the isotope's tabulated quadrupole moment Q (Stone, IAEA, INDC(NDS)-0833, 2021). A site's number counts its element's sites in the structure's order.", "The gradients are those of the magnetic state, whose order, uneven filling of the orbitals or slight distortion can give a site a gradient or an asymmetry that the structure's symmetry forbids. Where it makes a site's atoms differ, the largest is given. An NQR line leaves out the hyperfine field of that order, which would split it.", "The remaining notes are on the crystal's structure and ground state.", "r²SCAN puts the magnetic metals Cr, Fe and Co too low in energy beside many of their compounds, so one that has been made can seem unstable, most of all where that element is among its competing phases.", "r²SCAN can give a metal moments that are too large, or that the real one lacks, and can choose the wrong order."], "caution": "Some of these results are doubtful; see the notes after them.", "structure": {"cell": {"a": 4.144, "b": 12.457, "c": 5.673}, "sites": [["Nb", "2a", 0, 0, 0], ["Co", "4l", 0, 0.5, 0.2577], ["Co", "8n", 0, 0.1684, 0.2522], ["Ga", "2d", 0, 0, 0.5], ["Ga", "4i", 0, 0.3345, 0], ["Ga", "4j", 0, 0.3333, 0.5]], "relaxed_in": "r²SCAN", "starting_structure": "a calculated one from the Alexandria database"}, "values": {"sites": {"Nb": {"Vzz_1e21_V_per_m2": 1.23, "asymmetry": 0.55, "isotope": "93Nb", "quadrupole_coupling_size_MHz": 9.55, "highest_NQR_line_MHz": 1.55}, "Co1": {"Vzz_1e21_V_per_m2": 2.66, "asymmetry": 0.65, "isotope": "59Co", "quadrupole_coupling_size_MHz": 27.0, "highest_NQR_line_MHz": 5.52}, "Co2": {"Vzz_1e21_V_per_m2": 2.18, "asymmetry": 0.52, "isotope": "59Co", "quadrupole_coupling_size_MHz": 22.1, "highest_NQR_line_MHz": 4.6}, "Ga1": {"Vzz_1e21_V_per_m2": -5.9, "asymmetry": 0.21, "Vzz_axis": "along c", "isotope": "69Ga", "quadrupole_coupling_size_MHz": 24.4, "highest_NQR_line_MHz": 12.3}, "Ga2": {"Vzz_1e21_V_per_m2": 2.85, "asymmetry": 0.4, "Vzz_axis": "along c", "isotope": "69Ga", "quadrupole_coupling_size_MHz": 11.8, "highest_NQR_line_MHz": 6.06}, "Ga3": {"Vzz_1e21_V_per_m2": 0.69, "asymmetry": 0.74, "Vzz_axis": "along c", "isotope": "69Ga", "quadrupole_coupling_size_MHz": 2.86, "highest_NQR_line_MHz": 1.55}}}, "ground_state": {"method": "r²SCAN", "program": "dft", "energy_above_hull_meV_per_atom": 26, "magnetic_order": "antiferromagnetic"}, "notes_on_the_results": {"notes": ["By Löwdin's projections, Ga1's p orbital along the axis of Vzz holds 0.98 electrons, and the two across it 0.81 each on average; Ga2's p orbital along the axis of Vzz holds 0.79 electrons, and the two across it 0.87 each on average; Ga3's p orbital along the axis of Vzz holds 0.80 electrons, and the two across it 0.83 each on average. These counts move charge from anions to cations, so they compare only between sites with like neighbours, and to about 0.03 electron. In our tests an imbalance of under 0.2 electron followed the gradient poorly.", "At Nb, Co1 and Co2, a coarser mesh of k-points may change the gradient by up to a quarter, or by 0.04 × 10²¹ V/m² where it is small."]}, "run_times": {"this_property": ["r²SCAN single point with electric field gradients, 2 runs (12 atoms, spin-polarised): 86 s (576 k-points) and 2.3 min (1,200 k-points) on 16 vCPUs (AMD EPYC).", "r²SCAN single point (12 atoms, 576 k-points, spin-polarised): 1.7 min on 16 vCPUs (AMD EPYC).", "Together these used 87 vCPU-minutes."]}}